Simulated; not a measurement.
{"formula": "C6H12F6N2OSi", "space_group": "P2_1", "property": "Bader charges", "method": {"name": "r²SCAN+rVV10, with Bader's analysis of the density", "program": "our DFT code", "known_error": "In our tests on over 100 crystals, our DFT code's and VASP's mean charges of an element differed by 0.01 e in the median, and by about 0.3 e at most, in perchlorates, where our DFT code's match a calculation with all the electrons."}, "notes": ["Sites are numbered by element in the order of the structure's list, and are given only where an element's atoms differ by 0.05 e or more.", "A Bader charge is not an oxidation state: in a salt it's usually smaller, and in an alloy it also counts how the atoms share the space.", "Our own script averages the atoms' charges, and gives any maximum of the density on a bond between two like atoms of a non-metal or metalloid to those atoms.", "The remaining notes are on the crystal's structure and ground state.", "In a crystal of molecules, the gap in r²SCAN+rVV10 was typically 35 to 45% narrower than by G₀W₀ in our tests."], "structure": {"cell": {"a": 8.856, "b": 5.75, "c": 10.318, "beta": 112.02}, "sites": [["N", "2a", 0.201, 0, 0.0959], ["N", "2a", 0.2528, 0.7848, 0.6201], ["H", "2a", 0.149, 0.9306, -0.0032], ["H", "2a", 0.1725, 0.7066, 0.5303], ["H", "2a", 0.1492, 0.916, 0.1576], ["H", "2a", 0.1679, 0.1736, 0.0914], ["H", "2a", 0.1571, 0.4008, 0.7103], ["H", "2a", 0.1819, 0.8668, 0.6655], ["H", "2a", 0.3224, 0.9081, 0.5904], ["H", "2a", 0.334, 0.1058, 0.8691], ["H", "2a", 0.3638, 0.6502, 0.0407], ["H", "2a", 0.3619, 0.1719, 0.4646], ["H", "2a", 0.4201, 0.2944, 0.2636], ["H", "2a", 0.4625, 0.6441, 0.421], ["Si", "2a", 0.0813, 0.5096, 0.2569], ["C", "2a", 0.288, 0.4199, 0.7494], ["C", "2a", 0.3584, 0.6116, 0.7137], ["C", "2a", 0.3772, 0.9734, 0.1485], ["C", "2a", 0.3883, 0.2548, 0.8391], ["C", "2a", 0.4432, 0.7794, 0.1096], ["C", "2a", 0.4743, 0.1433, 0.2356], ["O", "2a", 0.4357, 0.0634, 0.5302], ["F", "2a", 0.0195, 0.2478, 0.8263], ["F", "2a", 0.0232, 0.5598, 0.3942], ["F", "2a", 0.0923, 0.8494, 0.8203], ["F", "2a", 0.1353, 0.4586, 0.1171], ["F", "2a", 0.1815, 0.2683, 0.3345], ["F", "2a", 0.249, 0.6748, 0.3335]], "relaxed_in": "r²SCAN+rVV10", "starting_structure": "a measured one from the Crystallography Open Database"}, "values": {"mean_charges_e": {"N": -1.19, "H": 0.41, "Si": 3.41, "C": 0.09, "O": -1.25, "F": -0.86}, "charges_of_unlike_sites_e": {"H1": 0.52, "H2": 0.53, "H3": 0.53, "H4": 0.53, "H5": 0.14, "H6": 0.5, "H7": 0.55, "H8": 0.07, "H9": 0.1, "H10": 0.64, "H11": 0.12, "H12": 0.64, "C1": 0.01, "C2": 0.27, "C3": 0.28, "C4": -0.02, "C5": -0.01, "C6": 0.02}, "mean_basin_volumes_Å3": {"N": 12.8, "H": 3.3, "Si": 2.3, "C": 10.7, "O": 18.5, "F": 14.8}}, "ground_state": {"method": "r²SCAN+rVV10", "program": "our DFT code", "energy_above_hull_meV_per_atom": 108, "magnetic_order": "none"}, "notes_on_the_results": {"notes": ["The remaining notes are on the crystal's structure and ground state.", "Its volume ends 6% smaller than in the measured structure from which it began. The calculation leaves out thermal and zero-point expansion."]}, "run_times": {"this_property": ["Our DFT code, r²SCAN+rVV10 single point with Bader charges (56 atoms, 96 k-points): 57 s on 16 vCPUs (AMD EPYC)."]}}